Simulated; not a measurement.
{"property": "core-level binding energies and their shifts (XPS)", "surface": "bare amorphous InGaZnO₄", "species": "SiMe2(NMe2)2 (bis(dimethylamino)dimethylsilane), adsorbed whole. 2 of its N are each bonded to 1 Zn of the surface.", "structure_from": "r²SCAN+rVV10 in our DFT code relaxed it, after a search with a learned potential. It's the lowest structure found in which the adsorbate stays whole, and its reactions, which may lead lower, weren't searched for. In that functional it lies at -2.17 eV from the clean slab and the free adsorbate.", "slab": "The slab was cut from a glass that the learned potential PET-MAD-S 1.6 quenched from the melt, and that r²SCAN+rVV10 relaxed to zero stress. Its lower part is held, and carries three split water molecules. That potential placed the water, and annealed the slab, and r²SCAN+rVV10 then chose among several forms. Here its cell has 51 O, 12 Zn, 12 In, 12 Ga, 24 H, Si, 6 C and 2 N in all, on 1.16 nm², which makes 0.86 of the added species per nm². This is one patch of 1.2 nm² of one glass, whose sites differ from each other and from other patches'.", "definition": "A binding energy is the energy that takes one electron out of that atom's core shell, with the other electrons relaxed and the nuclei held, as in the main line of an X-ray photoelectron spectrum (XPS). It counts from the clean face's vacuum level, with the substrate's own lines held where they are on the clean face, as spectra are aligned in practice. A measured spectrum counts from the sample's Fermi level, and so lies several eV lower, so it's the distances between the lines here, the substrate's included, that compare with one. A shift is this line less the other, so that a positive one is a higher binding energy. Its initial-state part is the change in the depth of the shell's Kohn–Sham level without a hole, and its final-state part is the rest, which is negative where the hole is better screened. Satellites, multiplets and vibrations are left out.", "method": "Plane-wave PAW DFT in VASP 6.6.1, in r²SCAN, HSE06 and PBEsol, all on that one structure, with a cutoff of 450 eV, real-space projectors, Gaussian smearing of 0.05 eV, the Γ point, and the Coulomb kernel cut off across the vacuum. The PAW files are O, Zn, In_d, Ga_d, H, Si_GW, C and N_GW. Each energy is the difference of two self-consistent total energies, with and without the hole (ΔSCF). The hole is spherical and has no spin, and the rest of the core is frozen. The runs have no spin. The electron leaves the slab. Our own classical correction turns the thin slab, with a hole in every cell, into a thick solid with one hole. It treats the hole as a charge in a layered dielectric (after Komsa and Pasquarello, Phys. Rev. Lett. 110, 095505, 2013), whose permittivity is the slab's own answer to a field in r²SCAN. With a hole the bands' fillings are held, with few or no empty bands, so VASP's warnings of too few bands and of their order are expected. The energy is minimised until a step gains under 3 meV, or for at most 16 steps (twice, if those still gain over 30), in PBEsol from the ground state's orbitals, and then in each other functional from the last one's. That aims at the state which grows out of the ground state, though where the hole pulls an empty level down, electrons can drift into it. Charges are Bader's, from critic2, and count the hole's own. They're only a rough guide to a shift, since a hole makes its atom's basin swell, and the border between two atoms of one element moves easily. So a species' gain of Bader electrons overstates what the hole draws from the slab, most of all where its atom is bonded to the surface. A bond here is a distance within about 0.4 Å of the sum of two covalent radii.", "scale": "The calculation gives only differences, so each functional is made to match one measured line of each element, which no shift depends on: Si 2p3/2 at 107.1 eV in SiH4 gas (our estimate from the 107.3 eV that Ozaki et al., 2016 give for Si 2p, which we take for the doublet's centre); N 1s at 405.52 eV in NH3 gas (as given by Jana and Herbert, 2023); C 1s at 290.84 eV in CH4 gas (as given by Wang and Chong, 2025); Zn 2p3/2 at 1021.8 eV from the Fermi level in zinc (as given by the X-Ray Data Booklet), with HSE06 made to match r²SCAN on ZnMe2 gas instead; Ga 2p3/2 at 1116.4 eV from the Fermi level in gallium (as given by the X-Ray Data Booklet), with HSE06 made to match r²SCAN on GaMe3 gas instead; In 3d5/2 at 443.9 eV from the Fermi level in indium (as given by the X-Ray Data Booklet), with HSE06 made to match r²SCAN on InMe3 gas instead; O 1s at 539.9 eV in H2O gas (as given by Ozaki et al., 2016). ", "known_errors": "Our lab check was on OH, water and small molecules on oxides, half of them on TiO₂. r²SCAN missed 14 measured shifts between two lines of one element in one sample by 0.30 eV on average, or 11% of their mean size (HSE06 by 0.31 eV and PBEsol by 0.29 eV), and by 1.1 at most, and had the right sign in 14 of the 14 of 0.2 eV or more. It missed 4 distances between lines of unlike elements by 0.34 eV on average, or 0.16% (HSE06 by 0.26 eV and PBEsol by 0.53 eV), and by 0.5 at most. That met our own marks. It had no case like this one, with such a species on this sort of substrate, so these values' errors may be larger. The scale of Zn, Ga and In is set in a metallic crystal, and carries over to other materials less well. On such scales r²SCAN's binding energies of gases were off from measurements by -0.1 to +0.1 eV for Sn, -1.2 to -0.3 eV for Ti, -1.1 to -0.3 eV for Cr, +0.3 to +0.4 eV for Fe and +0.2 to +0.9 eV for Co (at most 0.3%), and no other element was tested. A distance between such a line and another element's has that error too, and shifts between like compounds should be surer. On the molecules by which we chose the PAW files, r²SCAN's shifts differed on average from those of all-electron PySCF, whose whole core relaxes, by 0.18 eV for Si (7%; 6 molecules; 0.11 eV in the final-state part alone), 0.04 eV for N (1%; 8 molecules; 0.02 eV in the final-state part alone), 0.05 eV for C (1%; 10 molecules; 0.03 eV in the final-state part alone), 0.14 eV for Zn (6%; 3 molecules; 0.29 eV in the final-state part alone), 0.04 eV for Ga (2%; 4 molecules; 0.29 eV in the final-state part alone), 0.04 eV for In (2%; 3 molecules; 0.08 eV in the final-state part alone) and 0.03 eV for O (2%; 8 molecules; 0.05 eV in the final-state part alone). In tests on a few insulators and semiconductors, a line moved by 0.03 eV on average and 0.16 at most with the holes twice as far apart, at the same coverage (21 holes, in PBEsol); by 0.03 eV on average and 0.10 at most with a thicker slab (9 holes, in PBEsol); by 0.01 eV on average and 0.08 at most with a finer k-mesh (15 holes, in PBEsol); by 0.03 eV on average and 0.13 at most with a cutoff of 600 eV and exact projectors (9 holes, in r²SCAN). Between our thin slabs of one compound, the distance of the substrate's own lines from each other varies by up to about 0.4 eV (0.7 in SrTiO₃). No shift of a surface species from a free molecule was checked against measurements, and such a one also has the error of the face's vacuum level. The lines are for this coverage, and include the field of the species in the other cells. In three PBEsol tests outside metals, a quarter of the coverage moved a line by 0.14 to 0.37 eV, or 14 to 27% of the species' change to the vacuum level. A line also depends on its structure: bonds 0.02 Å shorter moved one molecule's Hf 4f by 0.22 eV.", "substrate": {"about": "Its own lines are of a hole on one atom near the clean slab's middle, which is only 5 Å under its outermost atoms, moved by their initial-state shifts to the mean of that element's atoms there.", "binding_energy_eV": {"In 3d5/2": {"r²SCAN": 450.38, "HSE06": 450.5, "PBEsol": 450.19}, "Ga 2p3/2": {"r²SCAN": 1123.01, "HSE06": 1123.15, "PBEsol": 1122.76}, "Zn 2p3/2": {"r²SCAN": 1027.16, "HSE06": 1027.3, "PBEsol": 1027.0}, "O 1s": {"r²SCAN": 536.04, "HSE06": 536.05, "PBEsol": 536.09}}, "standard_deviation_of_those_atoms'_levels_in_r²SCAN_eV": {"In": 0.25, "Ga": 0.2, "Zn": 0.23, "O": 0.27}, "electronic_permittivity_in_the_slab's_middle_in_r²SCAN": 4.2, "change_of_the_vacuum_level_from_the_clean_face's_in_r²SCAN_eV": -1.93}, "lines": [{"line": "Si 2p3/2", "atom": "Si1", "which_is": "Si in SiMe2(NMe2)2, bonded to 2 N and 2 C", "atoms_like_it_with_itself": 1, "bond_lengths_ang": {"N": [1.79, 1.8], "C": [1.85, 1.87]}, "height_over_the_clean_face's_outermost_heavy_atom_ang": 1.4, "binding_energy_eV": {"r²SCAN": 107.91, "HSE06": 108.0, "PBEsol": 107.76}, "shifts": [{"from": "free SiMe2(NMe2)2's Si bonded to 2 N and 2 C", "eV": {"r²SCAN": 1.97, "HSE06": 2.03, "PBEsol": 1.86}, "initial-state_part_in_r²SCAN_eV": 3.02, "final-state_part_in_r²SCAN_eV": -1.05}], "in_r²SCAN": {"bader_charge_without_and_with_the_hole_e": [2.9, 2.26], "species'_gain_of_bader_electrons_with_the_hole": 0.16, "correction_for_the_hole's_images_already_included_eV": 3.1}}, {"line": "N 1s", "atom": "N2", "which_is": "N in SiMe2(NMe2)2, bonded to 2 C and Si, and to Zn of the surface", "atoms_like_it_with_itself": 2, "bond_lengths_ang": {"C": [1.49, 1.49], "Si": [1.79], "surface Zn": [2.21]}, "height_over_the_clean_face's_outermost_heavy_atom_ang": 1.0, "binding_energy_eV": {"r²SCAN": 405.81, "HSE06": 405.92, "PBEsol": 405.86}, "shifts": [{"from": "free SiMe2(NMe2)2's N bonded to 2 C and Si", "eV": {"r²SCAN": 2.15, "HSE06": 2.24, "PBEsol": 2.05}, "initial-state_part_in_r²SCAN_eV": 3.44, "final-state_part_in_r²SCAN_eV": -1.29}], "in_r²SCAN": {"bader_charge_without_and_with_the_hole_e": [-1.49, -1.31], "species'_gain_of_bader_electrons_with_the_hole": 0.17, "range_of_the_like_atoms'_initial-state_shifts_from_this_one_eV": [0.0, 0.1], "correction_for_the_hole's_images_already_included_eV": 3.06}}, {"line": "C 1s", "atom": "C3", "which_is": "C in SiMe2(NMe2)2, bonded to 3 H and N", "atoms_like_it_with_itself": 4, "bond_lengths_ang": {"H": [1.09, 1.09, 1.09], "N": [1.49]}, "height_over_the_clean_face's_outermost_heavy_atom_ang": 1.1, "binding_energy_eV": {"r²SCAN": 291.94, "HSE06": 292.03, "PBEsol": 291.8}, "shifts": [{"from": "free SiMe2(NMe2)2's C bonded to 3 H and N", "eV": {"r²SCAN": 0.9, "HSE06": 0.98, "PBEsol": 0.79}, "initial-state_part_in_r²SCAN_eV": 2.06, "final-state_part_in_r²SCAN_eV": -1.16}], "in_r²SCAN": {"bader_charge_without_and_with_the_hole_e": [0.24, -0.82], "species'_gain_of_bader_electrons_with_the_hole": 0.14, "range_of_the_like_atoms'_initial-state_shifts_from_this_one_eV": [-0.07, 0.27], "correction_for_the_hole's_images_already_included_eV": 3.03}}, {"line": "C 1s", "atom": "C4", "which_is": "C in SiMe2(NMe2)2, bonded to 3 H and Si", "atoms_like_it_with_itself": 2, "bond_lengths_ang": {"H": [1.09, 1.09, 1.09], "Si": [1.85]}, "height_over_the_clean_face's_outermost_heavy_atom_ang": 1.0, "binding_energy_eV": {"r²SCAN": 290.75, "HSE06": 290.84, "PBEsol": 290.66}, "shifts": [{"from": "free SiMe2(NMe2)2's C bonded to 3 H and Si", "eV": {"r²SCAN": 1.17, "HSE06": 1.24, "PBEsol": 1.02}, "initial-state_part_in_r²SCAN_eV": 2.35, "final-state_part_in_r²SCAN_eV": -1.18}], "in_r²SCAN": {"bader_charge_without_and_with_the_hole_e": [-0.77, -1.46], "species'_gain_of_bader_electrons_with_the_hole": 0.13, "range_of_the_like_atoms'_initial-state_shifts_from_this_one_eV": [0.0, 0.16], "correction_for_the_hole's_images_already_included_eV": 3.02}}, {"line": "Zn 2p3/2", "atom": "Zn5", "which_is": "surface Zn bonded to 3 O, and to N of the species", "atoms_like_it_with_itself": 2, "bond_lengths_ang": {"O": [1.91, 1.97, 2.01], "species N": [2.13]}, "height_over_the_clean_face's_outermost_heavy_atom_ang": -1.5, "binding_energy_eV": {"r²SCAN": 1027.47, "HSE06": 1027.62, "PBEsol": 1027.31}, "shifts": [{"from": "the substrate's own line", "eV": {"r²SCAN": 0.32, "HSE06": 0.32, "PBEsol": 0.32}, "initial-state_part_in_r²SCAN_eV": 0.31, "final-state_part_in_r²SCAN_eV": 0.01}], "in_r²SCAN": {"bader_charge_without_and_with_the_hole_e": [1.27, 1.84], "range_of_the_like_atoms'_initial-state_shifts_from_this_one_eV": [0.0, 0.15], "correction_for_the_hole's_images_already_included_eV": 2.75}}], "agreement_of_the_functionals": {"shifts_whose_sign_they_agree_on": 5, "shifts_whose_sign_they_disagree_on": 0, "their_mean_span": "0.16 eV, or 12% of the shifts' mean size"}, "clean_face's_top_atoms'_binding_energies_in_r²SCAN_eV": ["Zn bonded to 3 O, 3.0 Å deep: 1027.48", "Zn bonded to 3 O, 1.9 Å deep: 1028.13"], "structure": {"about": "In Å, with z along the outward normal. The atoms with lines are numbered, and the rest of the species and the slab's nearest atoms follow.", "cell_ang": [[10.829, 0.0, 0.0], [0.318, 10.751, 0.0], [0.0, 0.0, 26.0]], "atoms": ["Si1 0.00 0.00 0.00", "N2 0.43 -1.68 -0.43", "C3 -2.74 -0.10 -0.33", "C4 1.42 1.08 -0.47", "Zn5 -1.57 0.39 -2.97", "C -0.27 0.11 1.84", "H 0.59 -0.30 2.37", "H -0.37 1.15 2.15", "H -1.15 -0.43 2.19", "H 1.14 2.14 -0.40", "H 1.77 0.87 -1.49", "H 2.26 0.91 0.20", "N -1.50 0.54 -0.84", "C -1.66 2.01 -0.60", "H -2.76 -1.17 -0.54", "H -2.86 0.08 0.74", "H -3.59 0.35 -0.85", "H -2.59 2.33 -1.09", "H -0.84 2.59 -1.02", "H -1.76 2.21 0.47", "C -0.44 -2.68 0.23", "C 1.84 -1.97 -0.02", "H -1.47 -2.59 -0.10", "H -0.40 -2.57 1.32", "H -0.10 -3.68 -0.03", "H 2.53 -1.36 -0.59", "H 2.05 -3.02 -0.25", "H 1.98 -1.83 1.05", "O -1.24 2.20 -3.49", "O -3.45 0.12 -3.50", "O -0.30 -0.87 -3.87", "O -3.49 -2.70 -1.83", "Zn 0.62 -2.19 -2.58", "O 0.42 -6.61 -1.48", "O -0.49 -3.70 -2.46", "O 2.40 -1.73 -3.06", "O 1.25 -9.03 -3.82", "Zn 1.40 -10.89 -3.86", "In 1.85 -7.44 -2.66", "Ga -3.88 -1.63 -3.28", "Ga -2.36 3.62 -3.84", "Ga -2.34 -3.74 -2.80", "O -4.09 3.10 -3.84", "Ga -0.18 -5.48 -2.74", "Ga -0.75 -1.28 -5.66", "In 0.01 2.24 -5.21", "O -1.77 5.15 -3.00", "O -0.64 0.49 -6.27", "O -2.59 -2.67 -4.28", "In -4.22 1.37 -5.09"]}, "run_times": ["the ground state of a slab in VASP, in PBEsol and then r²SCAN and then HSE06, with its answer to a field (120 atoms): 1,248 s on 16 vCPUs (Intel Xeon).", "a core hole of a slab in VASP, in PBEsol and then r²SCAN and then HSE06, 5 runs (120 atoms): 924 to 1,478 s each on 16 vCPUs (AMD EPYC)."]}